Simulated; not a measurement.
{"material": "amorphous Si₆₇Al₃₃ oxynitride with 38% N", "nominal_atomic_percent": {"Al": 12.98, "N": 23.05, "O": 37.61, "Si": 26.36}, "how_its_cells_were_made": "The learned potential PET-MAD-S 1.6 cooled 6 melts of about 100 atoms (starting temperature 3600 to 4400 K) at 80 to 96 K/ps, with its pressure corrected to DFT's, to 45% of their starting temperature, and then to 300 K in a few ps. VASP, in r²SCAN+rVV10 without spin, then relaxed each glass's atoms and volume at 0 K. Springs kept the hot anions from pairing. So fast a quench leaves more disorder than a real glass has, and the composition may really crystallise or unmix.", "cell": "Number 4 of 6. One cell's values scatter about the glass's.", "atoms_in_the_cell": {"Al": 13, "N": 23, "O": 37, "Si": 26}, "structure": {"method": "A learned potential's quench, last relaxed in r²SCAN+rVV10 by our DFT code.", "cubic_cell_side_angstrom": 10.706, "positions_angstrom": {"Al": [[6.49, 4.35, 10.36], [2.52, 1.26, 1.34], [8.14, 8.84, 8.97], [10.12, 1.19, 1.14], [6.79, 1.28, 8.98], [5.42, 2.38, 0.97], [1.15, 4.35, 1.9], [9.4, 1.02, 8.47], [3.0, 5.15, 3.91], [1.66, 0.84, 8.17], [5.14, 8.07, 10.09], [10.58, 4.78, 8.09], [6.15, 5.02, 2.93]], "N": [[5.38, 4.31, 1.27], [2.75, 10.25, 0.95], [2.55, 4.54, 0.6], [2.79, 0.8, 3.14], [6.26, 5.48, 8.82], [8.57, 1.74, 1.94], [8.97, 2.56, 5.48], [6.26, 6.95, 2.87], [3.58, 8.72, 9.48], [4.61, 6.87, 0.58], [7.51, 3.79, 3.17], [9.98, 1.53, 10.08], [10.07, 8.29, 8.8], [7.75, 7.61, 7.42], [6.5, 2.95, 5.59], [3.67, 6.48, 7.73], [0.03, 1.07, 7.27], [1.21, 8.08, 0.44], [0.05, 4.25, 9.84], [7.88, 9.58, 2.53], [8.13, 4.38, 0.47], [1.95, 2.44, 9.23], [1.95, 8.19, 7.04]], "O": [[8.14, 7.68, 4.6], [4.6, 9.09, 7.1], [7.97, 9.92, 6.0], [3.69, 2.51, 5.13], [0.7, 6.22, 7.45], [3.75, 2.2, 0.45], [7.21, 0.95, 4.07], [9.25, 9.0, 0.31], [3.05, 0.55, 7.16], [6.36, 2.52, 10.19], [4.19, 4.18, 9.36], [9.83, 6.52, 0.27], [1.01, 2.04, 4.92], [7.94, 2.34, 8.0], [10.1, 8.3, 6.15], [10.15, 7.94, 2.55], [5.97, 0.96, 1.8], [2.26, 3.61, 3.28], [4.63, 4.2, 6.87], [6.75, 8.46, 9.92], [8.98, 5.52, 8.78], [6.09, 9.26, 4.36], [1.43, 10.22, 9.31], [2.37, 5.76, 5.36], [1.01, 2.24, 1.07], [1.91, 8.63, 3.06], [10.48, 10.48, 2.03], [10.15, 3.97, 2.07], [3.76, 6.09, 2.62], [7.9, 4.87, 6.73], [0.12, 3.73, 6.81], [5.52, 0.48, 6.03], [1.27, 6.03, 2.57], [4.32, 8.9, 2.58], [4.82, 4.6, 4.22], [5.29, 0.6, 8.57], [8.03, 10.65, 8.82]], "Si": [[7.84, 3.24, 6.62], [8.47, 8.31, 6.05], [3.97, 5.35, 1.02], [10.6, 2.28, 6.09], [2.92, 9.83, 2.57], [4.93, 3.5, 5.47], [0.29, 7.99, 7.45], [7.62, 6.0, 7.89], [1.01, 7.6, 2.16], [7.41, 0.56, 2.39], [2.24, 6.49, 6.76], [4.55, 0.02, 7.27], [2.24, 9.32, 10.38], [3.02, 3.35, 10.14], [9.45, 9.26, 1.92], [8.6, 3.5, 1.88], [4.77, 7.41, 2.19], [3.45, 8.25, 7.89], [9.4, 5.1, 10.39], [4.71, 5.17, 8.15], [7.1, 8.29, 3.51], [6.67, 10.47, 5.22], [10.39, 7.95, 10.41], [7.67, 2.61, 4.37], [0.5, 2.64, 10.06], [2.43, 2.11, 4.17]]}}, "density": {"method": "The volume that VASP's r²SCAN+rVV10 gave after the learned potential's quench.", "known_error": "It was 4% from the measured density (root mean square) in 45 oxide glasses and dense films.", "g_per_cm3": 2.7}, "thermal_conductivity": {"method": "Calculated by the harmonic theory of Allen and Feldman, in r²SCAN+rVV10 without spin, by our plane-wave PAW DFT code. That relaxed the cell's atoms again at its volume, to 0.003 eV/Å, and found its force constants by perturbation theory, at 500 eV and Γ. They were interpolated to 4×4×4 wavevectors, with the long-ranged forces of the Born charges. A mode's diffusivity sums its couplings to the others by the heat flux, and we gave that sum's delta function a Gaussian's standard deviation of 1.6 meV, which is four spacings of the lower half of the modes. The modes have Bose–Einstein statistics, and the structure is frozen at every temperature. Anharmonicity, the long free paths of sound waves, any electrons' heat and a film's interfaces are left out.", "known_error": "It usually reads low, and it failed its check on films. For about 55 bulk oxide glasses at room temperature, it gave a median 0.8 of the measured value, and 0.65 to 1.1 for eight in ten. About a quarter of those were measured as diffusivities, which we multiplied by our own heat capacities. For 19 oxide and nitride films the median was 0.8 too, but that range was 0.5 to 1.6, and it predicted the changes between one laboratory's films no better than assuming none. In–Zn and In–Ga–Zn oxides read 0.45 to 0.75, and no oxide of Hf or Zr could be checked. Other temperatures are nearly unchecked, and the cold values can be much lower still, as Si₃N₄'s was at 100 K.", "cautions": ["Some of these results are doubtful; see the notes after them."], "at_300_k_w_per_m_k": 1.19, "along_x_y_and_z_at_300_k_w_per_m_k": [1.32, 1.19, 1.07], "by_temperature_w_per_m_k": {"100 K": 0.512, "150 K": 0.765, "200 K": 0.952, "250 K": 1.09, "300 K": 1.19, "400 K": 1.33, "500 K": 1.42, "600 K": 1.47}, "notes_on_the_results": {"cautions": ["In this cell, some interpolated modes away from Γ are imaginary, and are left out.", "In this cell, halving or doubling the Gaussian changes the value at 100 K by 16%."]}}, "dielectric_response": {"method": "Perturbation theory in r²SCAN+rVV10 by our DFT code, on a shifted 2×2×2 mesh, with the ions' part from the harmonic modes at Γ. One soft mode can dominate that part in a cell.", "known_error": "These weren't themselves checked against measurements. In 356 oxide cells both constants were a median 2% above those of a method in VASP, whose static constant erred by about 25% against measured oxides. That one was 1.6 to 1.8 times too high for five of nine films with much La or Zr, and only 0.4 to 0.6 of the four highest measured constants, those of Nb₂O₅, SrTa₂O₆, LaLuO₃ and a bismuth borate.", "electronic_dielectric_constant": 2.94, "static_dielectric_constant": 12.7, "mean_born_charges_e": {"Al": 2.73, "N": -2.13, "O": -1.85, "Si": 3.16}}, "run_times": ["r²SCAN+rVV10 relaxation, perturbation theory with a field and Allen–Feldman sums in our DFT code (99 atoms): 391 s on 16 vCPUs (AMD EPYC)."]}